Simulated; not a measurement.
{"formula": "Hf2ZrNiPd3As4", "space_group": "Pm", "property": "relaxed structure and formation energy", "method": {"name": "r²SCAN", "program": "dft", "known_error": "On compounds other than oxides and halides in our tests, it missed measured formation enthalpies by 0.06 eV per atom and volumes by 1.6% on average. Its competing phases and elements may have used any of our builds. Put on one zero, their energies agreed within 0.13 meV per atom in nine of ten, but about one magnetic run in fifty ended in another state."}, "notes": ["A learned potential took the relaxation's first steps, and DFT finished it. No distortion of lower symmetry was looked for, except any that an order of spins or orbitals brings, so the crystal may be unstable against one.", "The values with spin–orbit coupling rest on a further run, with no atom moved. All the others leave it out.", "The hull is built from a list of measured and predicted phases of these elements, in the same method. Most of those were relaxed by a learned potential and then loosely by DFT, which in a few left the potential's cell as it was.", "In our tests the cohesive energies of 22 transition metals missed by 0.4 eV per atom on average, and a compound carries its elements' errors in proportion.", "The states at the Fermi level are averaged over about 0.1 eV.", "A label such as Hf1 counts that element's sites, in the structure's order.", "The formation energy is relative to hcp Hf, ω-Zr (lower in r²SCAN than its usual form), ferromagnetic fcc Ni, fcc Pd (ferromagnetic in r²SCAN, unlike the real metal; the moments lower that metal by about 10 meV per Pd atom) and black As (not its usual form).", "Our list of phases has no other structure of this formula, so none was compared."], "structure": {"cell": {"a": 6.611, "b": 3.879, "c": 7.513, "beta": 90.32}, "sites": [["Hf", "1a", 0, 0, 0], ["Hf", "1b", 0.0744, 0.5, 0.6192], ["Zr", "1a", 0.5112, 0, 0.138], ["Ni", "1a", 0.9177, 0, 0.369], ["Pd", "1a", 0.4053, 0, 0.7518], ["Pd", "1b", 0.1679, 0.5, 0.2511], ["Pd", "1b", 0.7038, 0.5, 0.8794], ["As", "1a", 0.3053, 0, 0.4374], ["As", "1a", 0.7961, 0, 0.6702], ["As", "1b", 0.2896, 0.5, 0.9374], ["As", "1b", 0.7816, 0.5, 0.2222]], "relaxed_in": "r²SCAN", "before_relaxation": {"source": "a calculated one from the Open Quantum Materials Database", "space_group": "Pm", "cell": {"a": 6.626, "b": 3.906, "c": 7.59, "beta": 90.22}, "sites": [["Hf", "1a", 0, 0, 0], ["Hf", "1b", 0.0745, 0.5, 0.6217], ["Zr", "1a", 0.5111, 0, 0.1373], ["Ni", "1a", 0.9181, 0, 0.371], ["Pd", "1a", 0.4015, 0, 0.7525], ["Pd", "1b", 0.1698, 0.5, 0.2541], ["Pd", "1b", 0.7033, 0.5, 0.8778], ["As", "1a", 0.309, 0, 0.4384], ["As", "1a", 0.7938, 0, 0.6707], ["As", "1b", 0.2901, 0.5, 0.9397], ["As", "1b", 0.7826, 0.5, 0.2208]]}}, "values": {"formation_energy_eV_per_atom": -0.854, "energy_above_hull_meV_per_atom": 15, "cohesive_energy_eV_per_atom": 5.11, "band_gap_eV": 0.0, "states_at_fermi_level_per_eV_per_atom": 0.12, "unenhanced_sommerfeld_coefficient_mJ_per_K2_per_mol_of_atoms": 0.28, "density_g_per_cm3": 9.7, "volume_Å3_per_atom": 17.51, "magnetic_order": "none", "formation_energy_with_spin_orbit_eV_per_atom": -0.851, "band_gap_with_spin_orbit_eV": 0.0, "states_at_fermi_level_with_spin_orbit_per_eV_per_atom": 0.12, "dimensions_of_bonding": 3, "is_polar": true, "nearest_neighbours_Å": {"Ni–As": 2.4, "Pd–As": 2.45, "Zr–As": 2.64, "Hf–As": 2.7}, "neighbours": {"Hf1": "5 As (2 at 2.77, 1 at 2.81 and 2 at 2.94 Å), 1 Ni at 2.83 Å, 5 Pd (2 at 2.90, 2 at 2.92 and 1 at 3.27 Å), 2 Zr at 3.40 and 3.53 Å and 2 Hf at 3.49 Å", "Hf2": "5 As (2 at 2.70, 1 at 2.77 and 2 at 2.82 Å), 4 Pd (1 at 2.84, 2 at 3.08 and 1 at 3.14 Å), 2 Ni at 2.89 Å and 2 Hf at 3.49 Å [1 more As at 3.55 Å]", "Zr": "5 As (1 at 2.64, 2 at 2.71 and 2 at 2.86 Å), 5 Pd (1 at 2.98, 2 at 3.03 and 2 at 3.11 Å), 1 Ni at 3.19 Å and 2 Hf at 3.40 and 3.53 Å", "Ni": "4 As (2 at 2.40, 1 at 2.41 and 1 at 2.61 Å), 2 Pd at 2.70 Å, 3 Hf (1 at 2.83 and 2 at 2.89 Å) and 1 Zr at 3.19 Å [NiAs₄ tetrahedron, angles 98 to 117°]", "Pd1": "4 As (1 at 2.45, 2 at 2.51 and 1 at 2.66 Å), 2 Pd at 2.92 Å, 1 Zr at 2.98 Å and 3 Hf (2 at 3.08 and 1 at 3.27 Å) [PdAs₄ tetrahedron, angles 92 to 117°]", "Pd2": "4 As (1 at 2.50 and 3 at 2.56 Å), 2 Ni at 2.70 Å, 3 Hf (1 at 2.84 and 2 at 2.92 Å) and 2 Zr at 3.11 Å [PdAs₄ tetrahedron, angles 99 to 114°]", "Pd3": "4 As (2 at 2.57, 1 at 2.62 and 1 at 2.78 Å), 3 Hf (2 at 2.90 and 1 at 3.14 Å), 2 Pd at 2.92 Å and 2 Zr at 3.03 Å", "As1": "3 Pd (1 at 2.45 and 2 at 2.56 Å), 1 Ni at 2.61 Å, 1 Zr at 2.64 Å and 2 Hf at 2.82 Å", "As2": "1 Ni at 2.41 Å, 3 Pd (2 at 2.57 and 1 at 2.66 Å) and 3 Hf (2 at 2.70 and 1 at 2.81 Å)", "As3": "4 Pd (1 at 2.50, 2 at 2.51 and 1 at 2.78 Å), 3 Hf at 2.77 Å and 2 Zr at 2.86 Å", "As4": "2 Ni at 2.40 Å, 2 Pd at 2.56 and 2.62 Å, 2 Zr at 2.71 Å and 2 Hf at 2.94 Å"}, "shortest_distances_of_other_pairs_Å": {"Zr–Zr": 3.88, "Ni–Ni": 3.88}, "lowest_mixture_of_other_formulas": [{"formula": "Hf3Pd4As4", "space_group": "Pm", "share_of_atoms": 0.651, "formation_energy_eV_per_atom": -0.847, "structure_is_from": "OQMD"}, {"formula": "Zr2Ni3As3", "space_group": "Pnma", "share_of_atoms": 0.242, "formation_energy_eV_per_atom": -0.861, "structure_is_from": "OQMD"}, {"formula": "Zr3Pd4As4", "space_group": "Pm", "share_of_atoms": 0.064, "formation_energy_eV_per_atom": -0.934, "structure_is_from": "OQMD"}, {"formula": "ZrAs", "space_group": "P6_3/mmc", "share_of_atoms": 0.026, "formation_energy_eV_per_atom": -1.332, "structure_is_from": "the Materials Project"}, {"formula": "HfPd3", "space_group": "P6_3/mmc", "share_of_atoms": 0.017, "formation_energy_eV_per_atom": -0.881, "structure_is_from": "the Materials Project"}], "energy_above_that_mixture_meV_per_atom": 15}, "notes_on_the_results": {"notes": ["Through its 5 As, Hf1 shares edges with 4 Hf, 2 Zr, 1 Ni and 5 Pd, and corners with 4 Zr, 3 Ni and 5 Pd. Through its 5 As, Hf2 shares edges with 4 Hf, 2 Ni and 4 Pd, and corners with 4 Zr and 8 Pd. Through its 5 As, Zr shares edges with 2 Hf, 2 Zr, 1 Ni and 5 Pd, and corners with 8 Hf, 3 Ni and 5 Pd. Through its 4 As, Ni shares edges with 3 Hf, 1 Zr and 2 Pd, and corners with 3 Hf, 3 Zr, 2 Ni (Ni–As–Ni 108°) and 6 Pd. Through its 4 As, Pd1 shares edges with 3 Hf, 1 Zr and 2 Pd, and corners with 5 Hf, 3 Zr, 2 Ni and 6 Pd (Pd–As–Pd 101 to 129°). Through its 4 As, Pd2 shares edges with 3 Hf, 2 Zr and 2 Ni, and corners with 3 Hf, 2 Zr and 8 Pd (Pd–As–Pd 99 to 129°). Through its 4 As, Pd3 shares edges with 3 Hf, 2 Zr and 2 Pd, and corners with 5 Hf, 4 Ni and 4 Pd (Pd–As–Pd 98 to 118°).", "No lower state came from starting with parallel or opposed spins.", "It has no gap, as the valence and conduction bands overlap, by at least 0.25 eV.", "With spin–orbit coupling it has no gap, as the valence and conduction bands overlap by at least 0.22 eV. Without it there is none, as they overlap by at least 0.25 eV. The two overlaps come from different k-points, so a change in them needn't all be the coupling's."]}, "run_times": {"relaxation_and_ground_state": ["The learned potential PET-OMat, first guess at the structure, which DFT may not use (11 atoms): 10 s on 4 vCPUs (AMD EPYC).", "r²SCAN single point, 5 runs (11 atoms): from 29 s to 40 s (both of those: 192 k-points, light settings) on 4 vCPUs (AMD EPYC), summing to 2.8 min.", "r²SCAN single point, 8 runs: from 18 s (11 atoms, 168 k-points, spin-polarised, light settings) to 53 s (22 atoms, 96 k-points, spin-polarised, light settings) on 16 vCPUs (AMD EPYC), summing to 4.8 min.", "r²SCAN relaxation (11 atoms, 210 k-points, 6 steps): 31 s on 16 vCPUs (AMD EPYC).", "r²SCAN single point with band energies, 4 runs (11 atoms, 240 k-points): from 18 s (bands at 55 k-points) to 1.7 min (bands at 1,081 k-points) on 16 vCPUs, summing to 3.4 min.", "r²SCAN single point with density of states (11 atoms, 96 k-points, 768-point k-mesh for the density of states): 26 s on 16 vCPUs (AMD EPYC).", "r²SCAN+SOC single point with density of states (11 atoms, 96 k-points, 768-point k-mesh for the density of states): 1.8 min on 16 vCPUs (AMD EPYC).", "r²SCAN+SOC single point with band energies (11 atoms, 96 k-points, bands at 15 k-points): 96 s on 16 vCPUs (Intel Xeon).", "Together these used 3.5 vCPU-hours."]}}